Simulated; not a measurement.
{"formula": "Sr2HgP2", "space_group": "Cmc2_1", "property": "band gap", "method": {"name": "HSE06, without phonons or spin–orbit coupling, but for the values that name the coupling", "program": "dft", "known_error": "In our tests on 150 semiconductors to which it gave 1 to 4 eV, HSE06 missed the measured gap by 0.3 eV on average, and was up to about 1 eV too narrow in ionic ones."}, "notes": ["The change that spin–orbit coupling makes to the gap is from HSE06 made self-consistent with it."], "structure": {"cell": {"a": 4.327, "b": 16.539, "c": 7.426}, "sites": [["Sr", "4a", 0, 0.0344, 0], ["Sr", "4a", 0, 0.2028, 0.3446], ["Hg", "4a", 0, 0.4013, 0.1553], ["P", "4a", 0, 0.1755, 0.751], ["P", "4a", 0, 0.4366, 0.7945]], "relaxed_in": "r²SCAN+rVV10", "starting_structure": "a calculated one from the Open Quantum Materials Database"}, "values": {"band_gap_eV": 1.07, "gap_type": "direct", "valence_top_at": "Γ", "conduction_bottom_at": "Γ", "least_direct_gap_eV": 1.07, "band_gap_with_spin_orbit_eV": 1.08, "least_direct_gap_with_spin_orbit_eV": 1.08}, "ground_state": {"method": "r²SCAN+rVV10", "program": "dft", "energy_above_hull_meV_per_atom": 0, "band_gap_eV": 0.71, "band_gap_with_spin_orbit_eV": 0.72, "magnetic_order": "none"}, "run_times": {"this_property": ["HSE06 single point with band energies (10 atoms, 80 k-points, bands at 1 k-point): 43 s on 16 vCPUs (Intel Xeon).", "HSE06 single point (10 atoms, 36 k-points): 8 s on 16 vCPUs (AMD EPYC).", "HSE06+SOC single point (10 atoms, 36 k-points): 2.1 min on 16 vCPUs (Intel Xeon).", "Together these used 48 vCPU-minutes."]}}